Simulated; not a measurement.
{"formula": "SrCa(CO3)2", "space_group": "Pmc2_1", "property": "point defect", "of": {"defect": "interstitial H"}, "method": {"name": "DD-RSH-CAM supercell at one k-point, with the atoms held where r²SCAN left them after a search in PBEsol, and corrected for its size", "program": "VASP 6.6.1, with our DFT code for the band gap and the permittivities, and pydefect 0.10.1 for the correction", "known_error": "Hydrogen's levels were 0.13 eV from measured ones on average in eight semiconductors, though in wide gaps it came out deep where a shallow state is also seen."}, "notes": ["Charges from +1 to −1 were calculated, in a supercell of 80 atoms whose images lie 10.5 Å apart. There, at one mean-value k-point, away from Γ, VASP relaxed ten defect structures with PBEsol, and then, with r²SCAN, the best at each charge that the defect held. A relaxation stops, often at its first step in the second functional, once it is predicted to gain under 4 meV more in the first or 8 meV in the second, and that gain is counted. One that runs out of steps may have up to 50 meV left. The size correction (after Kumagai and Oba) uses a static permittivity of 6.3 to 9.4 by axis.", "VASP then ran DD-RSH-CAM on four of the defect's structures and on the perfect cell, with the atoms held. Those are the states that were stable in r²SCAN or might become so, and the hybrid hasn't tested any other charge. The valence-band top is the perfect cell's highest level, moved by r²SCAN's step from its k-point to the true top, and the gap of 9.4 eV is DD-RSH-CAM's by our DFT code. DD-RSH-CAM's share of exact exchange falls from 100% at short range to 37% at long range, which is the inverse of the crystal's electronic permittivity, and is half way between at 0.3 Å.", "Only its likeliest places were calculated, so a lower one may have been missed. Only the nearest neighbours are listed, so longer bonds may be left out.", "In our tests on nine oxides of Zn, Cd or main-group metals, DD-RSH-CAM's gap was always wider than the measured one, by 0.7 eV on average. So this gap may be too wide, and levels may lie nearer one edge or both than is given.", "The remaining notes are on the crystal's structure and ground state.", "The gap in r²SCAN is typically 20 to 30% too narrow, by our tests."], "caution": "Some of these results are doubtful; see the notes after them.", "values": {"host_band_gap_eV": 9.44, "stable_charges": [1, -1], "transition_levels": [{"charges": "+1/-1", "above_valence_band_eV": 5.4, "below_conduction_band_eV": 4.04}]}, "structure": {"cell": {"a": 5.246, "b": 6.393, "c": 7.343}, "sites": [["Sr", "2a", 0, 0.1115, 0], ["Ca", "2b", 0.5, 0.4823, 0.2947], ["C", "2a", 0, 0.4139, 0.5835], ["C", "2b", 0.5, 0.0383, 0.3222], ["O", "2a", 0, 0.2436, 0.6702], ["O", "2b", 0.5, 0.1504, 0.881], ["O", "4c", 0.211, 0.4923, 0.041], ["O", "4c", 0.2884, 0.1372, 0.2967]], "relaxed_in": "r²SCAN", "starting_structure": "a calculated one from the Materials Project"}, "ground_state": {"method": "r²SCAN", "program": "our DFT code", "energy_above_hull_meV_per_atom": 3, "magnetic_order": "none"}, "notes_on_the_results": {"notes": ["As the Fermi level rises through the gap, the defect's charge goes from +1 to −1. (+1/−1) lies 5.40 eV above the valence-band top and 4.04 eV below the conduction-band bottom. It takes more than one electron at once (negative U), and there the charge 0 lies 1.10 eV higher.", "Counting from the valence-band top, the study from r²SCAN's energies, in HSE06's gap of 6.8 eV, has (+1/−1) at 3.33 eV. That puts (+1/−1) 3.46 eV below HSE06's conduction-band bottom.", "At a charge of +1, it has 2 O at 1.14 to 1.30 Å, and one O atom has moved 0.7 Å towards it. At a charge of −1, it has 1 C at 1.13 Å.", "At a charge of −1, DD-RSH-CAM leaves a force of 1.0 eV/Å, net of any in the perfect cell, on an atom, so that state might gain up to some tenths of an eV by relaxing."]}, "run_times": {"this_property": ["Our DFT code, r²SCAN DFPT permittivity and Born charges with their ground state (20 atoms, 54 k-points, further k-points of its own for the field's response): 14 s on 16 vCPUs (AMD EPYC).", "Our DFT code, RPA@r²SCAN dielectric matrix at one q-point with its ground state (20 atoms, 2 k-points, 1,027 empty bands, 150 eV screening cutoff): 23 s on 16 vCPUs (AMD EPYC).", "Our DFT code, DD-RSH-CAM single point (20 atoms, 24 k-points): 50 s on 16 vCPUs (AMD EPYC).", "Our DFT code, DD-RSH-CAM's screened stand-in single point with band energies (20 atoms, 24 k-points, bands at 2 k-points): 59 s on 16 vCPUs (AMD EPYC).", "Our DFT code, r²SCAN single point (20 atoms, 54 k-points): 20 s on 4 vCPUs (AMD EPYC).", "Our DFT code, HSE06 single point with band energies (20 atoms, 24 k-points, bands at 2 k-points): 55 s on 16 vCPUs (AMD EPYC).", "Our DFT code, r²SCAN single point with band energies (20 atoms, 72 k-points, bands at 4 k-points): 20 s on 4 vCPUs (AMD EPYC).", "Our DFT code, r²SCAN DFPT Γ-point phonons, permittivity and Born charges with their ground state (20 atoms, 54 k-points, further k-points of its own for the field's response): 51 s on 16 vCPUs (AMD EPYC).", "pydefect, finite-size charge corrections, 21 runs: 2 to 4 s each on 4 vCPUs, summing to 53 s.", "Its runs, timed or not, include those on the perfect crystal, and the semilocal search for the defect's structures."]}}